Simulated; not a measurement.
{"formula": "Zr3Fe2Zn3", "space_group": "P-62m", "property": "optical response and colour of a metal", "method": {"name": "r²SCAN", "program": "dft", "known_error": "In our tests on 21 metals, its reflectance near 633 nm missed the measured one by 4 percentage points in the median, but by 19 to 28 in copper, TiN and AuAl₂, and in an earlier test by 38 in VN."}, "notes": ["The spectrum is that of independent particles, without local fields or spin–orbit coupling. The free electrons' damping isn't calculated, but taken as 0.1 eV. The transitions between bands are smeared by 0.1 eV, and their lifetimes, which would smooth peaks and dips, are left out.", "A reflectance is a flat surface's at normal incidence, and the colour is that of its mirror reflection in daylight. They and ε are means over polarisations. The film is free-standing and has that mean ε, and the sunlight is AM1.5G. The sphere is far smaller than the wavelength, and a value for a range is a mean over photon energy.", "These are the figures of the magnetic order that is given, and can change much with that order. The plasma energy and colour can be far off if the moments are false.", "The lowest plasmon is taken as the first energy at which ε₁ rises through zero with an ε₂ under 2, or under 5 if that zero is sharp. The strongest peak of energy loss can lie far higher. Over 8 eV ε₁ often grazes zero, so the plasmon can be many eV wide, and another zero could have counted. Its energy hasn't been tested against measurement.", "The remaining notes are on the crystal's structure and ground state.", "r²SCAN puts the magnetic metals Cr, Fe and Co too low in energy beside many of their compounds, so one that has been made can seem unstable, most of all where that element is among its competing phases.", "r²SCAN can give a metal moments that are too large, or that the real one lacks, and can choose the wrong order."], "values": {"unscreened_plasma_energy_of_free_electrons_eV": 3.2, "least_unscreened_plasma_energy_over_polarisations_eV": 1.87, "polarisation_of_plasmon_and_onset": "along c", "lowest_plasmon_eV": 15.55, "interband_onset_eV": null, "reflectance_percent": {"450 nm": 57, "550 nm": 53, "633 nm": 59, "650 nm": 60}, "permittivity_at_633_nm": {"ε1": -4.3, "ε2": 21}, "interband_ε2": {"0.5 eV": 73, "0.75 eV": 52, "1 eV": 45, "1.25 eV": 38, "1.5 eV": 30, "2 eV": 21, "3 eV": 13, "5 eV": 7.7}, "plasmonic_quality_−ε1/ε2_at_633_nm": 0.2, "colour_CIELAB": {"L*": 79, "a*": 2, "b*": -1, "C*": 3}, "sunlight_absorbed_by_an_opaque_piece_percent": 39, "daylight_through_a_10_nm_film_percent": 22, "width_of_hyperbolic_range_eV": 0.0, "absorption_of_a_small_sphere_in_water_um2_per_um3": {"400 to 700 nm": 15, "700 to 1350 nm": 4.3}, "mean_interband_ε2_from_800_to_2500_nm": 45}, "structure": {"cell": {"a": 6.651, "c": 3.57}, "sites": [["Zr", "3f", 0.4058, 0, 0], ["Fe", "2d", "1/3", "2/3", 0.5], ["Zn", "3g", 0.7659, 0, 0.5]], "relaxed_in": "r²SCAN", "starting_structure": "a guess, made by putting other elements into a known structure and scaling its cell"}, "ground_state": {"method": "r²SCAN", "program": "dft", "energy_above_hull_meV_per_atom": 157, "magnetic_order": "ferromagnetic"}, "notes_on_the_results": {"notes": ["The free electrons' plasma energy is 3.20 eV (1.9 across c and 4.9 along c). The plasmon is given for light polarised along c, where the crystal conducts best. That polarisation's ε₁ first rises through zero at 4.13 eV, but with an ε₂ of 8.2 that is too damped to count as a plasmon. The lowest zero that is sharp, or has little loss, is the plasmon at 15.55 eV.", "For light polarised along c, the ε₂ of the transitions between bands is already over 1 at 0.3 eV, the lowest energy that is looked at, so no onset is given. A clear window, in which it stays under 1 just above the plasmon, is looked for only where the plasmon lies under 5 eV.", "At 633 nm, depending on the polarisation, it reflects 60% across c and 56% along c, a contrast of 3 points by the unrounded values.", "The absorption of a small sphere of it in water has no strong, clear peak between 0.5 and 5 eV, but rises to 71 μm² per μm³ by 5 eV. The sphere's plasmon needs ε₁ near −3.5 and a small ε₂.", "From 0.3 eV, the lowest energy that is looked at, to 1.71 eV, ε₁ is negative for one polarisation and positive for another, and that is the widest of several such stretches. But to count as hyperbolic it has to be larger in size than ε₂ in both, and no such range is 0.05 eV wide. Within that stretch it comes nearest at 0.30 eV, where ε is 57 + 99i across c and −187 + 117i along c."]}, "run_times": {"this_property": ["r²SCAN single point with independent-particle optics (8 atoms, 896 k-points, 123 bands, k·p interpolation between the k-points, spin-polarised): 3.3 min on 4 vCPUs (AMD EPYC)."]}}